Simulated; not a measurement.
{"formula": "ZnCrPuO6", "space_group": "P-31c", "property": "magnetic ground state among collinear orders", "method": {"name": "r²SCAN", "program": "dft", "known_error": "On compounds of Ce, Yb and the actinides in our tests, it told rightly whether a magnet has a net moment or is an antiferromagnet in 29 of 41, and gave moments to 30 of 43 that have no magnetic order."}, "notes": ["The moments are spins alone, and a site's is that within a sphere whose radius is about 0.4 of its atom's shortest bond.", "The values with spin–orbit coupling rest on a further run, with no atom moved and the spins started along c. All the others leave it out. A small change in an actinide's spin doesn't show that the coupling matters little.", "A partly filled 5f shell has several states in r²SCAN, and a calculation can end in one that is up to 0.1 eV per atom above the lowest, with another gap and another ranking of the magnetic orders.", "The moments on plutonium are the spins alone, without the orbital moment, which opposes the spin and is usually as large or larger. The real moments on plutonium, and their order, may be quite different, or they may vanish.", "r²SCAN puts the filled 5f levels of plutonium too high and the empty ones too low, so the real gap may be much wider than r²SCAN's, as it was by 1.5 to 2 eV in our tests of three dioxides."], "caution": "Some of these results are doubtful; see the notes after them.", "structure": {"cell": {"a": 5.138, "c": 8.925}, "sites": [["Zn", "2b", 0, 0, 0], ["Cr", "2c", "1/3", "2/3", 0.25], ["Pu", "2d", "2/3", "1/3", 0.25], ["O", "12i", 0.0118, 0.3506, 0.1323]], "relaxed_in": "r²SCAN", "starting_structure": "a calculated one from the Alexandria database"}, "values": {"magnetic_order": "ferromagnetic", "kind_of_order_is_decided_in_this_method": true, "net_moment_μB_per_formula_unit": 4.0, "magnetisation_T": 0.46, "site_moments_μB": {"Cr": 2.1, "Pu": 1.7, "O": -0.1}, "with_spin_orbit": {"sizes_of_spin_moments_μB": {"Cr": 2.11, "Pu": 1.51}, "net_spin_moment_μB_per_formula_unit": 3.91}, "without_it_on_the_same_k_points": {"sizes_of_spin_moments_μB": {"Cr": 2.1, "Pu": 1.7}, "net_spin_moment_μB_per_formula_unit": 4.0}, "list_of_orders": [{"order": "parallel spins", "energy_meV_per_magnetic_atom": 0}, {"order": "spins opposed in none of the Cr–Pu pairs at 2.97 Å, half at 4.46 Å and none at 5.93 Å", "energy_meV_per_magnetic_atom": 2.4}, {"order": "spins opposed in none of the Cr–Pu pairs at 2.97 Å, all at 4.46 Å and none at 5.93 Å", "energy_meV_per_magnetic_atom": 4.7}, {"order": "spins opposed in 1/3 of the Cr–Pu pairs at 2.97 Å, none at 4.46 Å and 2/3 at 5.93 Å", "energy_meV_per_magnetic_atom": 37}, {"order": "spins opposed in all of the Cr–Pu pairs at 2.97 Å, half at 4.46 Å and all at 5.93 Å (0.7 μB on Pu)", "energy_meV_per_magnetic_atom": 94}]}, "ground_state": {"method": "r²SCAN", "program": "dft", "energy_above_hull_meV_per_atom": 224}, "notes_on_the_results": {"notes": ["By their coarse meshes of k-points, the list's energies can be several meV off.", "This is the lowest state found from 21 collinear starts. The list's distances and energies, per Cr or Pu atom, are from rougher runs with fewer k-points, on the structure relaxed from parallel spins. With the full k-points, and relaxed only where that promised a gain, the best other state lies 2.4 meV per Cr or Pu atom higher. The list leaves out further states, from +37 up."]}}